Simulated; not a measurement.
{"formula": "Sr2InTaO6", "space_group": "C2/m", "property": "point defect", "of": {"defect": "O vacancy", "site": ["O", "4i", 0.261, 0, 0.1848]}, "method": {"name": "r²SCAN supercell at one k-point, searched from several starting structures in PBEsol, corrected for its size, and set against HSE06's band edges", "program": "VASP 6.6.1, with our DFT code for the band edges and the permittivity, and pydefect 0.10.1 for the correction", "known_error": "Seven anion vacancies' levels were 0.6 eV from measured ones on average; formation energies were 0.5 eV off for Schottky and Frenkel pairs, nearly all in halides, and a like calculation of neutral oxygen vacancies was 0.8 eV off."}, "notes": ["The band edges are HSE06's, by our DFT code, 5.7 eV apart. Aligned by the mean electrostatic potential, HSE06's valence-band top lies 0.75 eV below r²SCAN's, and its conduction-band bottom 0.30 eV above r²SCAN's, whose gap is 4.67 eV with the supercell's settings. These values leave out spin–orbit coupling, which narrows the ground state's gap by 0.02 eV. Unless it is said below, a deep level stays put while those edges move, so its depth changes by that edge's shift.", "The remaining notes are on the crystal's structure and ground state.", "In a wide-gap oxide of Ti, V, Nb, Ta, Mo or W, the gap in r²SCAN is typically 0 to 15% below the measured edge of absorption, by our tests."], "caution": "Some of these results are doubtful; see the notes after them.", "values": {"stable_charges": null, "transition_levels": null, "formation_energy_with_fermi_level_at_valence_band_top_eV": null, "formation_energy_with_fermi_level_in_mid_gap_eV": null}, "structure": {"cell": {"a": 9.923, "b": 5.746, "c": 5.785, "beta": 125.39}, "sites": [["Sr", "4i", 0.2495, 0, 0.7412], ["In", "2a", 0, 0, 0], ["Ta", "2d", 0, 0.5, 0.5], ["O", "4i", 0.261, 0, 0.1848], ["O", "8j", 0.0415, 0.2585, 0.3029]], "relaxed_in": "r²SCAN", "starting_structure": "a calculated one from the Materials Project"}, "ground_state": {"method": "r²SCAN", "program": "our DFT code", "energy_above_hull_meV_per_atom": 0, "magnetic_order": "none"}, "notes_on_the_results": {"notes": ["Charges from +2 to −2 were calculated, in a supercell of 60 atoms whose images lie 9.9 Å apart. There, at one mean-value k-point, away from Γ, VASP relaxed 13 defect structures with PBEsol, and then, with r²SCAN, the best at each charge that the defect held. A relaxation stops, often at its first step in the second functional, once it is predicted to gain under 4 meV more in the first or 8 meV in the second, and that gain is counted. One that runs out of steps may have up to 50 meV left. The size correction (after Kumagai and Oba) uses a static permittivity of 18 to 32 by axis. Of two sites it is on the one that is lowest at a charge of +2, by 0.00 eV in PBEsol. Its other charges were started only there, and on another site its levels may differ.", "The defect's levels aren't settled, since at a charge of −2 the whole cell rearranged. Started from the same rearrangement, the perfect supercell gains nothing that matters in PBEsol, so the rearrangement is the defect's own, and reaches too far for this cell.", "The study goes on without counting those runs of the defect, so none of the numbers below is settled. That leaves no calculated state at a charge of −2, though one there may be stable. It may lie far lower, so any formation energy below may be far too high, and any charge beyond those that were calculated is a guess. As the Fermi level rises through the gap, the defect's charge goes from +2 to 0, then −1. (+2/0) lies 3.21 eV above the valence-band top and 2.51 eV below the conduction-band bottom. It takes more than one electron at once, but there the charge +1 lies 0.04 eV higher, so near that a negative U isn't shown. (0/−1) lies 5.20 eV above the valence-band top and 0.52 eV below the conduction-band bottom.", "At a charge of +2, its nearest Ta (at first 1.99 Å away) moves about 0.2 Å outwards, and its nearest In (at first 2.15 Å away) moves about 0.1 Å outwards. At a charge of 0, its nearest Ta (at first 1.99 Å away) moves about 0.1 Å outwards, and its nearest In (at first 2.15 Å away) moves about 0.6 Å inwards. At a charge of −1, with one unpaired electron and 74% of the atoms' spin on one Ta, its nearest Ta (at first 1.99 Å away) moves about 0.1 Å inwards, and its nearest In (at first 2.15 Å away) moves about 0.7 Å inwards.", "Formation energy, not settled: 1.12 eV with the Fermi level in mid-gap (−4.60 eV at the valence-band top and 1.31 eV at the conduction-band bottom), under the conditions of growth that favour the defect most, with a chemical potential, counted from the element at 0 K, of −3.44 eV for O, in equilibrium with elemental In and solid Sr₄Ta₂O₉ from Alexandria. Under the conditions that favour it least, it costs 2.34 eV more. Where the energy is below zero, the defect would form until it had moved the Fermi level.", "At a charge of 0 the defect can capture a hole from the valence-band top, which frees 3.18 eV. Its luminescence isn't settled, since its levels aren't, so these numbers are only for information. The atoms then move, by 6.1 amu^½ Å in mass-weighted distance, and give 1.41 eV to phonons, so the emission peaks at 1.76 eV. Of that relaxation, 0.41 eV is the correction for the cell's size, mostly for the ions' polarisation beyond it. The motion and its forces are only those within the cell. By the forces that set off that motion, the phonons' mean energy is 45 meV, and so the Huang–Rhys factor is 32. That makes the band 0.59 eV wide at half its height in the cold, and 0.71 eV at 300 K. The two states' parabolas cross 0.55 eV up, which is the classical barrier to capture without light. Any error in HSE06's gap passes into these energies. This capture is at the level (+1/0), 3.18 eV above the valence-band top and 2.54 eV below the conduction-band bottom. That isn't among the levels above, since the state at a charge of +1 misses being stable by 0.04 eV where it comes nearest. In that state, with one unpaired electron and 31% of the atoms' spin on one In, its nearest Ta (at first 1.99 Å away) moves about 0.15 Å outwards, and its nearest In (at first 2.15 Å away) moves about 0.1 Å inwards.", "At a charge of −2 at least one starting structure didn't settle, or rearranged the whole cell, and is left out.", "These further numbers aren't settled. A state at a charge of −2 isn't counted, since the whole cell rearranged. If it is counted, then by r²SCAN's own states, at +2, +1, 0, −1 and −2, (0/−2) lies 0.85 eV below the conduction-band bottom.", "Another form of this crystal is 4 meV per atom lower, so this one may be unstable to a distortion that this supercell can't hold."]}, "run_times": {"this_property": ["Our DFT code, r²SCAN single point (10 atoms, 4×4×4 k-mesh): 10 s on 4 vCPUs (AMD EPYC).", "Our DFT code, HSE06 single point with band energies (10 atoms, 48 k-points, bands at 4 k-points): 37 s on 16 vCPUs (AMD EPYC).", "Our DFT code, r²SCAN single point with band energies (10 atoms, 5×5×5 k-mesh, bands at 4 k-points): 11 s on 4 vCPUs (AMD EPYC).", "Our DFT code, r²SCAN DFPT Γ-point phonons, permittivity and Born charges with their ground state (10 atoms, 4×4×4 k-mesh, further k-points of its own for the field's response): 16 s on 16 vCPUs (AMD EPYC).", "pydefect, finite-size charge corrections, 16 runs: 2 to 3 s each on 4 vCPUs, summing to 33 s.", "Its runs, timed or not, include those on the perfect crystal, and any on an element, but not those behind its hull of competing phases."]}}